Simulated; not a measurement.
{"formula": "HfPd2Si2", "space_group": "I4/mmm", "property": "electric field gradients and quadrupole couplings", "method": {"name": "r²SCAN", "program": "our DFT code", "known_error": "In our tests on 74 crystals, 83 quadrupole couplings of various elements lay typically 10% from the measured ones, and within 25% four times in five, though small ones can be far off."}, "notes": ["The gradients are for atoms at rest. Vzz is the tensor's principal value of largest size. A coupling is the size of eQVzz/h, for the isotope's tabulated quadrupole moment Q (Stone, IAEA, INDC(NDS)-0833, 2021).", "Spin–orbit coupling is left out, which can move the gradients at and beside Hf. In our tests it moved some heavy elements' by next to nothing, and Bi's in Bi₂Se₃ by over half.", "The gradient at Pd is what is left of large parts that cancel. In our repeats of gradients over 0.3 × 10²¹ V/m² that passed our other checks, our DFT code's and VASP's sizes differed by over a quarter at 3 of 36 sites of Pd and 12 of 55 of Pt."], "caution": "Some of these results are doubtful; see the notes after them.", "structure": {"cell": {"a": 3.911, "c": 10.204}, "sites": [["Hf", "2a", 0, 0, 0], ["Pd", "4d", 0, 0.5, 0.25], ["Si", "4e", 0, 0, 0.3894]], "relaxed_in": "r²SCAN", "starting_structure": "a calculated one from the Alexandria database"}, "values": {"sites": {"Hf": {"Vzz_1e21_V_per_m2": 1.78, "asymmetry": 0.0, "Vzz_axis": "along c", "isotope": "177Hf", "quadrupole_coupling_size_MHz": 145, "highest_NQR_line_MHz": 31.0}, "Pd": {"Vzz_1e21_V_per_m2": 2.13, "asymmetry": 0.0, "isotope": "105Pd", "quadrupole_coupling_size_MHz": 34.0, "highest_NQR_line_MHz": 10.2}, "Si": {"Vzz_1e21_V_per_m2": -0.43, "asymmetry": 0.0}}}, "ground_state": {"method": "r²SCAN", "program": "our DFT code", "energy_above_hull_meV_per_atom": 81, "magnetic_order": "none"}, "notes_on_the_results": {"notes": ["At Pd and Si, a coarser mesh of k-points may change the gradient by up to a quarter, or by 0.04 × 10²¹ V/m² where it is small."]}, "run_times": {"this_property": ["Our DFT code, r²SCAN single point with electric field gradients, 2 runs (5 atoms): 11 s (2,304 k-points) and 13 s (5,400 k-points) on 4 vCPUs (AMD EPYC)."]}}